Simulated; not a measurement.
{"formula": "Rb2Mg3I8", "space_group": "C2/m", "property": "Bader charges", "method": {"name": "r²SCAN+rVV10, with Bader's analysis of the density", "program": "our DFT code", "known_error": "In our tests on over 100 crystals, our DFT code's and VASP's mean charges of an element differed by 0.01 e in the median, and by about 0.3 e at most, in perchlorates, where our DFT code's match a calculation with all the electrons."}, "notes": ["A Bader charge is not an oxidation state: in a salt it's usually smaller, and in an alloy it also counts how the atoms share the space.", "Our own script averages the atoms' charges, and gives any maximum of the density on a bond between two like atoms of a non-metal or metalloid to those atoms.", "The values leave out spin–orbit coupling.", "The remaining notes are on the crystal's structure and ground state.", "The gap of a halide in r²SCAN+rVV10 is typically 25 to 35% too narrow, by our tests.", "With spin–orbit coupling a gap in r²SCAN+rVV10 is usually too narrow, so it needn't be nearer the real one than the gap without."], "values": {"mean_charges_e": {"Rb": 0.84, "Mg": 1.68, "I": -0.84}, "mean_basin_volumes_Å3": {"Rb": 29.5, "Mg": 6.6, "I": 52.2}}, "structure": {"cell": {"a": 17.502, "b": 8.555, "c": 7.459, "beta": 106.91}, "sites": [["Rb", "4i", 0.257, 0, 0.8319], ["Mg", "2a", 0, 0, 0], ["Mg", "4h", 0, 0.2602, 0.5], ["I", "4i", 0.098, 0, 0.3969], ["I", "4i", 0.3944, 0, 0.56], ["I", "8j", 0.0947, 0.2404, 0.8923]], "relaxed_in": "r²SCAN+rVV10", "starting_structure": "a calculated one from the Alexandria database"}, "ground_state": {"method": "r²SCAN+rVV10", "program": "our DFT code", "energy_above_hull_meV_per_atom": 47, "magnetic_order": "none"}, "notes_on_the_results": {"notes": ["The basins leave out 7% of the cell, where the density is under 0.001 electrons per bohr³."]}, "run_times": {"this_property": ["Our DFT code, r²SCAN+rVV10 single point with Bader charges (13 atoms, 75 k-points): 19 s on 16 vCPUs (Intel Xeon)."]}}